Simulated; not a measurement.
{"formula": "Bi2O2Se", "space_group": "I4/mmm", "property": "a calculation that gave no result", "of": {"calculation": "a search for hops in a learned potential", "settings": {"ion": "O", "by": "interstitial"}}, "method": {"name": "a search for hops in a learned potential, for the crystal as relaxed in r²SCAN", "program": "UPET 0.3.1, and the DFT code"}, "notes": ["The remaining notes are on the crystal's structure and ground state.", "Without spin–orbit coupling, the gap in r²SCAN of a compound of Pb, Bi or Po can be far wider than the real one, as it is in PbTe and Bi₂Te₃.", "With spin–orbit coupling a gap in r²SCAN is usually too narrow, so it needn't be nearer the real one than the gap without."], "structure": {"cell": {"a": 3.893, "c": 12.287}, "sites": [["Bi", "4e", 0, 0, 0.3524], ["O", "4d", 0, 0.5, 0.25], ["Se", "2a", 0, 0, 0]], "relaxed_in": "r²SCAN", "starting_structure": "a calculated one from the Materials Project"}, "ground_state": {"method": "r²SCAN", "program": "dft", "energy_above_hull_meV_per_atom": 0, "magnetic_order": "none"}, "notes_on_the_results": {"notes": ["No barrier is given for interstitial O, since the search in the learned potential failed to reach the saddle of a hop that may decide the barrier, and a second search, in PET-OMat, gave no sound path either. So DFT had no sound path to calculate. The search ran in the learned potential PET-MAD, in a supercell of 45 atoms that repeats every 10.3 Å, with the crystal's lattice held. The interstitial and its saddles were then relaxed again in a cell of 270 atoms (16.9 Å), whose energies are given. The potential has no notion of charge. The interstitial can rest in several forms. Form A is at (0.00, 0.07, 0.10), with 1 Se at 1.80 Å and 2 Bi at 2.56 Å. Form B, which is 0.05 eV higher, is at (0.00, 0.30, 0.00), with 1 Se at 1.83 Å and 4 Bi at 2.72 to 2.77 Å. Energies are counted from the interstitial's lowest form. The interstitial's lowest hops are one from form A to form B, of 1.50 Å in the bc plane, with its saddle at 0.35 eV; one from form B to form B, of 1.64 Å along ⟨110⟩, at 0.67 eV; one from form B to form B, of 1.58 Å along a, at 0.76 eV; one from form A to form A, in which 2 atoms move together, by 2.72 and 2.53 Å, at 1.28 eV (1.94 in the smaller cell). Of 30 candidate hops, 15 were followed to a saddle, and 11 of those proved to be several hops in a row. As the potential relaxes them, without DFT, the hops that it followed to a saddle cross the crystal in the ab plane at 0.76 eV, which is at best an upper limit. That figure doesn't count as a value. Halfway along, and roughly relaxed by the potential in the smaller cell, one hop whose saddle wasn't reached lies at 0.14 eV. The search broke down there, so that is no result. Every barrier, place, length and energy here, but the perfect crystal's, comes from structures that the learned potential relaxed and DFT didn't. Fixed settings of the search for hops, unless a run says otherwise: BFGS relaxes the defect's forms to 0.015 eV/Å or for 150 steps, whichever comes first. A band starts with 5 to 9 images between its ends, and has springs of 1 eV/Å² and the improved tangent. FIRE moves it to 0.3 eV/Å or for 25 steps, and then, with its top image climbing and looser limits for the others, to 0.04 eV/Å or for 80 steps. A band that passes a resting place is split there. A top image that hasn't settled is then moved on its own, by BFGS. A hop is given up if its ends relax to other places, if over 0.12 eV/Å is left on its top image, or if an atom jumps over 2.2 Å between images. In a larger cell BFGS relaxes each form and saddle to 0.01 eV/Å or for 110 steps, with a saddle kept from moving along its band. Any band still running 120 minutes into the search is stopped, and so is any relaxation at 180 minutes. Within one search, any second potential only recalculates the energies, with no atom moved, and its figures aren't given here."]}, "run_times": {"this_calculation": ["The learned potential PET-MAD, relaxations and nudged elastic bands for an interstitial's hops (46 atoms, at least 15 paths, minima and saddles relaxed again with 271 atoms): 15 min on 16 vCPUs (Intel Xeon).", "The learned potential PET-OMat, relaxations and nudged elastic bands for an interstitial's hops (46 atoms, at least 21 paths, minima and saddles relaxed again with 271 atoms): 27 min on 16 vCPUs (Intel Xeon).", "Together these used 11 vCPU-hours."]}}